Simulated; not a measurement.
{"formula": "Cs2Te2", "space_group": "Pbam", "property": "surface energy and band edges", "of": {"face": "(0 1 0)", "termination": "Cs, with Te at 0.46 Å beneath it as cut"}, "method": {"name": "r²SCAN+rVV10 on a slab, with HSE06 for the band edges that are marked so", "program": "our DFT code", "known_error": "In our tests on ten faces, ionisation energies were on average 0.4 eV off in HSE06 and 0.8 in r²SCAN, and up to 1.1 and 1.7 too low (MgO), and seven faces' affinities 0.3 and 0.4 eV off on average, and up to 0.9 and 1.2; the surface energy is untested."}, "notes": ["The cut breaks 13.2 Cs–Te (3.95 Å) bonds per nm², besides 6.6 Cs–Cs (3.99 Å) contacts, for the two new faces together.", "The slab is bare and stoichiometric. A learned potential (PET-OMat) chose its cut and starting positions, from which r²SCAN+rVV10 relaxed it, with its middle held. A reconstruction may have been missed.", "The values leave out spin–orbit coupling.", "The remaining notes are on the crystal's structure and ground state.", "The gap in r²SCAN+rVV10 is typically 20 to 30% too narrow, by our tests."], "caution": "The crystal's structure or ground state is in some doubt; see the notes after the results.", "structure": {"cell": {"a": 6.075, "b": 11.538, "c": 4.993}, "sites": [["Cs", "4g", 0.1645, 0.1379, 0], ["Te", "4h", 0.1374, 0.4024, 0.5]], "relaxed_in": "r²SCAN+rVV10", "starting_structure": "a calculated one from the Materials Project", "slab": {"atoms": 16, "thickness_A": 23.1, "surface_cell": {"a": 4.99, "b": 6.07, "gamma": 90.0}}}, "values": {"surface_energy_J_per_m2": 0.22, "ionisation_energy_eV": 2.97, "electron_affinity_eV": 1.66, "ionisation_energy_hse06_eV": 3.23, "electron_affinity_hse06_eV": 1.4, "gap_at_face_eV": 1.31, "tensile_surface_stress_averaged_over_directions_N_per_m": 0.1, "outer_atoms_move_out_from_slab_middle_A": {"Cs": 0.03}}, "ground_state": {"method": "r²SCAN+rVV10", "program": "our DFT code", "energy_above_hull_meV_per_atom": 0, "magnetic_order": "none"}, "notes_on_the_results": {"notes": ["The remaining notes are on the crystal's structure and ground state.", "Only estimates put some other structures of this formula higher, so one may still be lower. They rest on stored DFT results in our DFT code's r²SCAN and VASP's r²SCAN, shifted by a fit to the scale of our DFT code's r²SCAN+rVV10. Only the shift depends on structures that a learned potential relaxed."]}, "run_times": {"this_property": ["The learned potential PET-OMat, first guess at the structure, which DFT may not use (8 atoms): 9 s on 4 vCPUs (AMD EPYC).", "The learned potential PET-OMat, screening and relaxations of candidate slabs, 3 runs (at most 128 atoms): from 42 s (1 face) to 4.2 min (13 faces) on 16 vCPUs (AMD EPYC), summing to 5.9 min.", "Our DFT code, r²SCAN+rVV10 relaxation in a fixed cell (8 atoms, 12 k-points, cell with vacuum, 4 steps): 22 s on 4 vCPUs (AMD EPYC).", "Our DFT code, r²SCAN+rVV10 relaxation in a fixed cell, 5 runs (cell with vacuum): from 12 s (16 atoms, 12 k-points, 2 steps) to 39 s (32 atoms, 8 k-points, 6 steps) on 16 vCPUs (AMD EPYC), summing to 2.5 min.", "Our DFT code, r²SCAN+rVV10 single point, 8 runs: from 10 s (8 atoms, 40 k-points) to 38 s (24 atoms, 6 k-points, cell with vacuum) on 4 vCPUs (AMD EPYC), summing to 2.9 min.", "Our DFT code, r²SCAN+rVV10 single point, 4 runs (10 k-points, cell with vacuum): from 19 s (24 atoms) to 30 s (32 atoms) on 16 vCPUs (AMD EPYC), summing to 99 s.", "Our DFT code, r²SCAN+rVV10 single point with band energies, 3 runs (cell with vacuum): from 35 s (16 atoms, 20 k-points, bands at 22 k-points) to 61 s (32 atoms, 10 k-points, bands at 18 k-points) on 16 vCPUs (AMD EPYC), summing to 2.3 min.", "Our DFT code, r²SCAN+rVV10 single point with band energies, 2 runs (8 atoms, bands at 1 k-point): 8 s (30 k-points) and 12 s (64 k-points) on 4 vCPUs (AMD EPYC).", "Our DFT code, HSE06 single point with band energies (8 atoms, 64 k-points, bands at 3 k-points): 46 s on 32 vCPUs (AMD EPYC).", "Our DFT code, HSE06 single point, 3 runs (cell with vacuum): from 13 s (8 atoms, 6 k-points) to 69 s (24 atoms, 6 k-points) on 16 vCPUs (AMD EPYC), summing to 2.0 min.", "Together these used 4.5 vCPU-hours.", "These runs were for 3 cuts of its faces together."]}}